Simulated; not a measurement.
{"formula": "MgSn", "space_group": "Amm2", "property": "plasma frequency and Fermi velocity", "method": {"name": "r²SCAN", "program": "The DFT code and BoltzTraP2 26.3.1", "known_error": "In our tests on 28 metals, its plasma frequencies missed the measured ones by 13% in the median and were mostly too high, most of all in the magnets Fe and FeSn, at 1.7 and 2.6 times the measured."}, "notes": ["BoltzTraP2 interpolated the bands from 4485 irreducible k-points. The sums over the Fermi surface are at 300 K, without spin–orbit coupling. The plasma frequency is Drude's, unscreened. All electrons are taken to have one mean free path λ, which isn't calculated. Correlations that make electrons heavier are left out.", "The remaining notes are on the crystal's structure and ground state.", "r²SCAN puts grey tin, the reference for Sn, about 0.1 eV per atom too far below white tin, the metal (against the real difference in Mehl et al., arXiv:2010.07168). So a metal's formation energy can be about 0.1 eV too high for each Sn atom, as our fit to measured intermetallics also finds, with a wide scatter. That changes its energy above the hull only where elemental Sn is a competing phase."], "caution": "The crystal's structure or ground state is in some doubt; see the notes after the results.", "values": {"plasma_frequency_eV": 7.64, "rms_fermi_velocity_1e5_m_per_s": 11.1, "resistivity_times_mean_free_path_1e-16_ohm_m2": 9.96, "lowest_plasma_frequency_eV": 6.88, "highest_plasma_frequency_eV": 8.49, "resistivity_times_mean_free_path_along_best_axis_1e-16_ohm_m2": 9.01, "resistivity_times_mean_free_path_along_worst_axis_1e-16_ohm_m2": 11.8}, "structure": {"cell": {"a": 4.948, "b": 3.341, "c": 17.394}, "sites": [["Mg", "2a", 0, 0, 0], ["Mg", "2a", 0, 0, 0.3388], ["Mg", "2b", 0.5, 0, 0.122], ["Sn", "2a", 0, 0, 0.6547], ["Sn", "2b", 0.5, 0, 0.4656], ["Sn", "2b", 0.5, 0, 0.7815]], "relaxed_in": "r²SCAN", "starting_structure": "a calculated one from the Alexandria database"}, "ground_state": {"method": "r²SCAN", "program": "dft", "energy_above_hull_meV_per_atom": 174, "magnetic_order": "none"}, "notes_on_the_results": {"notes": ["The plasma frequency is 8.49 eV along b, 7.45 along a and 6.88 along c, with a root mean square of 7.64. On their own k-mesh, these sums have 0.44 states per eV and atom at the Fermi level.", "The resistivity times λ is 9.01 × 10⁻¹⁶ Ω m² along b, 9.47 along a and 11.8 along c, with a harmonic mean of 9.96.", "The remaining notes are on the crystal's structure and ground state.", "Another structure of this formula, one from the Materials Project in space group R-3m, lies 70 meV per atom below the crystal."]}, "run_times": {"this_property": ["r²SCAN single point with band energies (6 atoms, 336 k-points, bands at 108 k-points): 11 s on 4 vCPUs (AMD EPYC).", "r²SCAN single point with band energies, 9 runs (6 atoms, 336 k-points): from 6 s (bands at 265 k-points) to 35 s (bands at 1,725 k-points) on 16 vCPUs, summing to 2.8 min.", "BoltzTraP2, band interpolation and Boltzmann transport, 4 runs (6 atoms, 6 bands): from 10 s (108 irreducible k-points) to 22 s (1,725 irreducible k-points) on 4 vCPUs (AMD EPYC), summing to 56 s.", "BoltzTraP2, band interpolation and Boltzmann transport (6 atoms, 6 bands, 4,485 irreducible k-points): 62 s on 32 vCPUs (AMD EPYC).", "Together these used 82 vCPU-minutes."]}}